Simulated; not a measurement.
{"material": "amorphous Ti₅₄Nb₂₆W₂₀ oxide", "family": "optical oxide films and glasses", "design": {"base": "Ti", "second": "Nb", "second_percent": 26, "third": "W", "third_percent": 20, "fourth": null, "fourth_percent": 0}, "nominal_atomic_percent": {"Nb": 7.81, "O": 69.97, "Ti": 16.22, "W": 6.01}, "method": "One cell of this glass, which learned potentials quenched from the melt and DFT then relaxed. One cell's values scatter about the glass's. Springs kept the hot anions from pairing. So fast a quench leaves more disorder than a real glass has, and the composition may really crystallise or unmix. VASP then calculated the cells in r²SCAN+rVV10 at one k-point, without spin. A cell counts as relaxed if no force is over 0.15 eV/Å. A learned potential proposes how the ions follow a strain or a field, and directions in which it slides are pinned. That can leave one cell's modulus a fifth too high. The moduli are Voigt's averages, an upper bound. Neighbours are counted within 1.32 times the cation's usual distance to its three nearest anions, and their means are over the cations. The mean bond length averages each kind of bond's median. The formation energy is from the elements' crystals and molecules, whose runs had their own cutoff and k-meshes, with no correction. The electrons' responses are plain r²SCAN's. The spectrum is of independent electrons on a finer mesh, with the empty bands raised by HSE06's shift. Tauc's line is fitted where α is 30,000 to 200,000 per cm, and no gap is given where it ends well below the cells' lowest transitions. The index is at 633 nm, from ε∞ in a finite field, with that spectrum's dispersion.", "check_against_measurements": {"summary": "Against measurements on dense films and bulk glasses of oxides and oxynitrides, this method's mean error, and its root-mean-square error in a change, were: density 1% low and 5% (45 cases); Young's modulus 18% low and 21% (29 cases); index 1% high and 3% (34 cases); dielectric constant κ 3% low and 37% (76 cases); Tauc gap 13% low and 23% (31 cases, and 1 with no value). Over amorphous materials of all sorts, they were 1% high and 2% for 50 bond lengths, and 1% high and 13% for 53 coordination numbers. No formation energy or thermal conductivity was compared.", "properties": {"density": {"bar": "met", "least_change_taken_as_resolved": "12%"}, "Young's modulus": {"bar": "missed, with an error in a change of 21% (23% among films), against a bar of 11% and 64% for predicting no change", "least_change_taken_as_resolved": "26%"}, "refractive index": {"bar": "missed, with an error in a change of 4.1% among films, against a bar of 3.5% and 19% for predicting no change", "least_change_taken_as_resolved": "7%"}, "dielectric constant κ": {"bar": "missed, with an error in a change of 37% (45% among films), against a bar of 15% and 90% for predicting no change", "least_change_taken_as_resolved": "57%"}, "Tauc gap": {"bar": "missed, with an error in a change of 23%, against a bar of 9% and 39% for predicting no change", "least_change_taken_as_resolved": "26%"}, "mean bond length": {"bar": "missed, with an error in a change of 2.7% among films, against a bar of 2% and 22% for predicting no change", "least_change_taken_as_resolved": "4%"}, "mean coordination number": {"bar": "missed, with an error in a change of 13% (15% among films), against a bar of 10% and 69% for predicting no change", "least_change_taken_as_resolved": "17%"}}}, "atoms_in_the_cell": {"Nb": 8, "O": 72, "Ti": 17, "W": 6}, "density_g_per_cm3": 4.478, "youngs_modulus_gpa": 84.219, "mean_coordination": 5.613, "mean_bond_length_angstrom": 1.936, "formation_energy_ev_per_atom": -2.9, "static_dielectric_constant": 20.971, "refractive_index": 2.209, "tauc_gap_ev": 4.169, "bulk_modulus_gpa": 64.986, "shear_modulus_gpa": 32.795, "electronic_dielectric_constant": 4.602, "hse06_gap_between_levels_at_gamma_ev": 4.183, "failures": [], "structure_from_the_learned_potential": {"cubic_cell_side_angstrom": 11.312, "positions_angstrom": {"Nb": [[3.19, 10.663, 3.681], [4.566, 6.104, 1.493], [2.6, 7.714, 7.525], [1.362, 0.901, 0.592], [5.725, 1.455, 4.611], [10.405, 3.369, 2.044], [8.139, 9.908, 4.979], [2.977, 6.126, 4.155]], "O": [[6.496, 2.719, 3.527], [6.81, 1.783, 6.173], [9.116, 8.431, 8.59], [1.712, 2.628, 5.274], [5.117, 2.35, 9.874], [1.06, 1.794, 9.993], [4.254, 0.875, 3.499], [4.339, 2.03, 5.87], [8.69, 5.976, 10.587], [3.046, 2.105, 0.103], [11.079, 0.863, 4.053], [10.281, 4.25, 0.248], [4.461, 8.856, 10.301], [10.504, 3.904, 8.682], [6.733, 9.81, 1.955], [3.404, 4.794, 5.584], [9.657, 2.218, 6.444], [8.458, 11.015, 6.403], [5.852, 7.569, 1.374], [4.683, 6.162, 10.708], [0.041, 8.95, 2.019], [3.241, 1.286, 8.466], [4.417, 9.496, 4.334], [4.26, 7.276, 3.115], [7.034, 8.134, 10.202], [1.735, 5.848, 7.346], [1.916, 0.149, 2.221], [3.748, 4.941, 2.923], [2.836, 11.295, 5.562], [2.45, 7.02, 9.415], [0.435, 7.82, 8.112], [2.095, 9.518, 7.319], [10.936, 0.078, 1.127], [8.744, 7.645, 1.215], [1.505, 4.135, 10.237], [6.662, 5.66, 3.866], [10.463, 3.435, 3.985], [9.34, 6.109, 7.85], [10.795, 9.53, 6.38], [8.504, 8.191, 5.973], [5.775, 4.672, 1.332], [2.664, 6.066, 0.832], [1.251, 9.973, 4.176], [1.694, 7.177, 3.037], [0.653, 2.587, 1.403], [0.726, 0.803, 6.659], [6.912, 8.374, 4.178], [4.026, 9.849, 1.957], [6.665, 6.365, 8.478], [8.523, 4.607, 1.978], [2.237, 8.608, 0.482], [3.714, 4.228, 9.38], [8.839, 5.132, 5.532], [2.075, 3.181, 7.666], [11.17, 4.18, 6.187], [7.346, 1.648, 0.206], [2.933, 7.402, 5.682], [7.184, 0.628, 8.808], [9.89, 1.695, 10.443], [4.432, 7.718, 7.933], [1.224, 5.289, 4.56], [10.859, 5.36, 2.479], [6.696, 11.116, 4.452], [5.198, 11.141, 11.024], [2.306, 10.948, 10.865], [11.228, 6.791, 0.334], [9.509, 10.115, 3.72], [10.859, 6.843, 5.769], [9.253, 1.914, 1.93], [9.331, 6.754, 3.686], [8.033, 3.262, 7.959], [8.478, 10.387, 0.045]], "Ti": [[8.083, 1.462, 7.278], [6.893, 4.331, 2.707], [10.532, 5.387, 4.444], [1.128, 10.461, 6.08], [11.168, 10.673, 2.992], [2.777, 1.571, 6.602], [9.573, 6.038, 1.084], [9.383, 4.105, 7.201], [2.76, 5.583, 10.323], [5.285, 7.453, 9.564], [3.681, 9.939, 0.153], [7.964, 6.708, 4.735], [5.556, 8.774, 2.926], [7.564, 8.916, 0.631], [11.057, 3.252, 10.18], [9.155, 0.778, 0.424], [11.193, 2.125, 5.34]], "W": [[2.87, 2.632, 9.69], [10.328, 7.917, 7.1], [8.222, 6.893, 9.151], [6.22, 1.074, 10.275], [1.092, 7.653, 1.405], [1.762, 4.411, 6.326]]}}, "structure_relaxed_by_dft": {"cubic_cell_side_angstrom": 11.223, "positions_angstrom": {"Nb": [[3.117, 10.597, 3.421], [4.618, 6.053, 1.413], [2.646, 7.863, 7.312], [1.167, 0.843, 0.247], [5.678, 1.377, 4.52], [10.429, 3.324, 2.057], [7.989, 9.725, 5.105], [3.016, 6.01, 4.06]], "O": [[6.56, 2.552, 3.407], [6.752, 1.781, 6.097], [9.057, 8.369, 8.626], [1.67, 2.676, 5.238], [5.188, 2.463, 9.879], [1.17, 1.88, 9.665], [4.271, 0.855, 3.321], [4.304, 2.038, 5.706], [8.402, 5.856, 10.507], [3.013, 2.025, 11.188], [11.03, 0.584, 4.35], [10.175, 4.145, 0.25], [4.358, 8.915, 10.442], [10.388, 3.836, 8.689], [6.676, 9.746, 2.025], [3.402, 4.745, 5.522], [9.527, 2.209, 6.456], [8.314, 10.887, 6.485], [5.913, 7.501, 1.401], [4.731, 6.161, 10.648], [11.044, 8.596, 2.122], [3.433, 1.311, 8.307], [4.298, 9.486, 4.281], [4.363, 7.109, 3.143], [6.876, 8.149, 10.126], [1.831, 5.891, 7.339], [2.243, 0.065, 1.672], [3.602, 4.859, 2.726], [2.643, 0.138, 5.274], [2.909, 7.127, 9.204], [0.517, 7.845, 8.095], [1.986, 9.574, 6.995], [10.881, 11.126, 1.363], [8.643, 7.531, 1.229], [1.569, 4.232, 10.142], [6.576, 5.484, 3.886], [10.451, 3.396, 3.996], [9.204, 6.065, 7.87], [10.634, 9.459, 6.283], [8.377, 8.028, 6.076], [5.783, 4.596, 1.305], [2.643, 6.149, 0.725], [1.256, 9.82, 3.936], [1.791, 7.124, 2.98], [0.73, 2.527, 1.367], [0.733, 0.897, 6.746], [6.785, 8.214, 4.285], [3.972, 9.542, 1.917], [6.447, 6.444, 8.344], [8.523, 4.537, 2.016], [1.951, 8.671, 0.478], [3.814, 4.287, 9.241], [8.736, 5.016, 5.55], [2.125, 3.201, 7.618], [11.068, 4.194, 6.24], [7.492, 1.67, 0.187], [2.997, 7.37, 5.58], [7.025, 0.568, 8.787], [10.342, 1.429, 10.668], [4.467, 8.243, 7.744], [1.207, 5.298, 4.575], [10.823, 5.355, 2.457], [6.54, 10.902, 4.545], [5.052, 11.221, 11.091], [2.03, 10.804, 10.409], [11.086, 6.649, 0.219], [9.243, 9.933, 3.734], [10.761, 6.786, 5.808], [9.279, 1.837, 2.069], [9.201, 6.672, 3.763], [7.898, 3.232, 7.99], [8.442, 10.276, 0.157]], "Ti": [[7.952, 1.442, 7.262], [6.887, 4.213, 2.69], [10.45, 5.364, 4.47], [0.951, 10.565, 5.832], [10.901, 10.274, 3.016], [2.755, 1.585, 6.47], [9.461, 5.938, 0.998], [9.249, 4.076, 7.219], [2.853, 5.62, 10.149], [5.005, 7.61, 9.404], [3.436, 10.063, 0.213], [7.826, 6.567, 4.805], [5.496, 8.702, 2.985], [7.435, 8.796, 0.688], [11.131, 3.299, 10.128], [9.166, 0.686, 0.592], [11.076, 2.073, 5.378]], "W": [[2.99, 2.647, 9.496], [10.254, 7.887, 7.144], [8.002, 6.87, 9.096], [6.199, 1.112, 10.296], [1.034, 7.473, 1.368], [1.736, 4.452, 6.31]]}}, "run_times": ["melt and quench on the learned potential PET-MAD-S 1.6 (with VASP's single points, to correct its pressure), 6 runs (100 to 103 atoms): 9,106 to 13,223 s each on 4 vCPUs (Intel Xeon).", "r²SCAN+rVV10 relaxation in VASP, 6 runs (100 to 103 atoms): 545 to 9,752 s each on 16 vCPUs (AMD EPYC, Intel Xeon).", "r²SCAN response to a field in VASP, 4 runs (100 to 103 atoms): 3,234 to 5,670 s each on 16 vCPUs (AMD EPYC, Intel Xeon).", "r²SCAN+rVV10 force constants in VASP, 4 runs (100 to 103 atoms): 609 to 1,027 s each on 16 vCPUs (AMD EPYC, Intel Xeon).", "r²SCAN+rVV10 elastic constants in VASP, 6 runs (100 to 103 atoms): 1,532 to 3,253 s each on 16 vCPUs (AMD EPYC, Intel Xeon).", "HSE06 levels in VASP, 4 runs (100 to 103 atoms): 318 to 436 s each on 16 vCPUs (AMD EPYC).", "r²SCAN optical spectrum in VASP, 4 runs (100 to 103 atoms): 626 to 1,045 s each on 16 vCPUs (AMD EPYC, Intel Xeon).", "r²SCAN response to a field in VASP (again, by damped steps, as the Born charges had missed their sum rule) (100 atoms): 5,224 s on 16 vCPUs (AMD EPYC)."]}